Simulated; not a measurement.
{"formula": "Fe4Si", "space_group": "I4/m", "property": "Bader charges", "method": {"name": "r²SCAN, with Bader's analysis of the density", "program": "our DFT code", "known_error": "In our tests on over 100 crystals, our DFT code's and VASP's mean charges of an element differed by 0.01 e in the median, and by about 0.3 e at most, in perchlorates, where our DFT code's match a calculation with all the electrons."}, "notes": ["A Bader charge is not an oxidation state: in a salt it's usually smaller, and in an alloy it also counts how the atoms share the space.", "Our own script averages the atoms' charges, and gives any maximum of the density on a bond between two like atoms of a non-metal or metalloid to those atoms.", "Electrons between the atoms, as in an electride, count as an atom's unless the density has a maximum there.", "The remaining notes are on the crystal's structure and ground state.", "r²SCAN puts the magnetic metals Cr, Fe and Co too low in energy beside many of their compounds, so one that has been made can seem unstable, most of all where that element is among its competing phases.", "r²SCAN can give a metal moments that are too large, or that the real one lacks, and can choose the wrong order."], "values": {"mean_charges_e": {"Fe": 0.07, "Si": -0.3}, "mean_basin_volumes_Å3": {"Fe": 11.2, "Si": 13.4}}, "structure": {"cell": {"a": 5.482, "c": 3.862}, "sites": [["Fe", "8h", 0.2038, 0.3953, 0], ["Si", "2a", 0, 0, 0]], "relaxed_in": "r²SCAN", "starting_structure": "a calculated one from the Alexandria database"}, "ground_state": {"method": "r²SCAN", "program": "our DFT code", "energy_above_hull_meV_per_atom": 61, "magnetic_order": "ferromagnetic"}, "run_times": {"this_property": ["Our DFT code, r²SCAN single point with Bader charges (5 atoms, 2,048 k-points, spin-polarised): 28 s on 16 vCPUs (AMD EPYC)."]}}